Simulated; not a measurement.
{"formula": "Ti2VO6", "space_group": "Pnnm", "property": "altermagnetism and spin splitting", "method": {"name": "r²SCAN+U (U = 1.4 eV on Ti and 1 eV on V)", "program": "dft", "known_error": "Its classing of a given order agreed with a second analysis for all 137 antiferromagnets in our tests, and r²SCAN overstated the largest splitting by 40% in the one metal that we set against photoemission (Yang et al., arXiv:2405.12575)."}, "notes": ["A mean splitting is over a k-mesh with points where symmetry allows no splitting, which in our tests made it typically 5% too low, and can hide most of a small one.", "The remaining notes are on the crystal's structure and ground state.", "r²SCAN+U can choose the wrong magnetic order, or give one to a crystal that really has none.", "A U can give moments to a compound with one d electron that really has none, as it does the metal SrVO₃, and VO₂, whose ions really pair."], "structure": {"cell": {"a": 4.665, "b": 4.969, "c": 8.412}, "sites": [["Ti", "4e", 0, 0, 0.1932], ["V", "2c", 0, 0.5, 0], ["O", "4g", 0.1867, 0.18, 0], ["O", "8h", 0.2337, 0.6668, 0.1712]], "relaxed_in": "r²SCAN+U (U = 1.4 eV on Ti and 1 eV on V)", "starting_structure": "a calculated one from the Alexandria database"}, "values": {"is_altermagnet": true, "largest_spin_moment_within_a_sphere_μB": 0.75, "wave_type": "d", "mean_splitting_in_the_top_1_eV_of_filled_states_eV": 0.016, "mean_splitting_in_the_bottom_1_eV_of_empty_states_eV": 0.014, "largest_splitting_in_those_filled_states_eV": 0.06, "is_clearly_below_other_sorts_of_order": true, "best_other_order_less_best_altermagnet_meV_per_magnetic_atom": 1.1}, "ground_state": {"method": "r²SCAN+U", "program": "dft", "energy_above_hull_meV_per_atom": 50, "magnetic_order": "antiferromagnetic"}, "notes_on_the_results": {"notes": ["In the calculated order, spins are parallel out to 4.97 Å, and opposed in all of the V–V pairs at 5.41 Å and in none at 6.82 Å. The real crystal's pattern can be another.", "It is an altermagnet, of d-wave type. No translation or inversion takes one spin's atoms to the other's, but a twofold screw rotation does. So the two spins' bands are split, with a sign that changes across two surfaces through Γ. Of the orders that were searched, the best that isn't an altermagnet lies 1.1 meV per V higher. That compares the best order of each sort on the structure and k-points of the search's rougher runs, and so leaves out what each gains by relaxing. An order that alternates from cell to cell is no altermagnet. For each of the 7 distinct ways to double the cell, the one that is most like this order was also run, with no atom moved from this order's own relaxed structure. The lowest of those, which alternates across the (001) planes, lies 1.1 meV per V higher. The energy that is given for the best other order counts the lowest of the doubled cells too.", "The splittings leave out spin–orbit coupling, and are between each band and the same band of the other spin at its k-point. The largest splitting found in the top 1 eV of the filled states is 0.060 eV, between −0.10 and −0.04 eV from the valence top, at a point near k = (0.36, 0.3, 0.12). Bands are paired in order of energy, which understates a splitting where they cross. Here k is in the reciprocal axes of the conventional cell.", "The remaining notes are on the crystal's structure and ground state.", "Another structure of this formula, one from Alexandria in space group P4_2/mnm, lies 29 meV per atom below the crystal."]}, "run_times": {"this_property": ["r²SCAN+U single point, 8 runs (spin-polarised): from 12 s (18 atoms, 128 k-points) to 42 s (36 atoms, 64 k-points) on 16 vCPUs (AMD EPYC), summing to 3.4 min."]}}